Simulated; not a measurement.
{"property": "the formation energy and dipole of a step, from a vicinal face", "crystal": "bcc W", "terrace": "(110)", "step": "the step along [1-10]", "vicinal_face": "(3 3 -2)", "PBEsol_sizes_ang": {"terraces' width": 4.73, "step's period": 4.46, "step's height": 2.23}, "series": ["The step along [1-10] on W(110), by the terraces' width", "The step along [1-10] between (110) terraces, on the (3 3 -2) faces of bcc crystals, by the crystal"], "method": "Plane-wave PAW DFT in VASP 6.6.1, in r²SCAN+rVV10, PBEsol, RPBE and LDA, with the dataset W_sv (made for PBE), a cutoff of 400 eV and 0.3 eV of first-order Methfessel–Paxton smearing, from which the energies are extrapolated to none. In rVV10, b is 11.95. PBEsol relaxed the atoms, keeping their symmetry, until no force passed 0.010 eV/Å, with rough real-space projectors and 36 k-points in the whole zone. Each method's energy is a single point on that structure, stretched to the method's own bulk lattice, on 176 k-points in PBEsol and as dense a mesh in the others. Each slab's energy includes a small correction for the truncation of its Ewald sum. The runs have no spin. There is no spin–orbit, zero-point or thermal term. No reconstruction was tried, though some real faces and edges have one.", "definitions": "A vicinal face is a regular staircase of terraces and steps, each one layer high. The step's energy is the face's energy less that of its terraces, for each period or length of step, so it includes the steps' interaction at this spacing. The terraces' part is read from a straight line through the energies of relaxed flat slabs of 4 to 12 layers, whose single points have 1505 k-points, at as many W atoms for the area projected on the terrace. That fit, and the mean that gives the terrace's work function, weight the thicker slabs more. The dipole is the fall in the work function from the flat terrace's, times the face's area for each period of step and the vacuum's permittivity, and is positive with its positive end outward. Each slab was cut from the bulk crystal with a centre of inversion, so that its two faces are alike, and no atom is held. Lengths are in Å, and atoms are listed from the outermost in. Neighbours are those within 3.28 Å as cut. An atom's move and the mean change in its distances to them are from the slab as cut. Its d centre is the mean energy of its filled d states, relative to the Fermi level.", "known_errors": "This method missed our check against 13 measured step energies, some of which are free energies at high temperature. r²SCAN+rVV10's median error was 17% (PBEsol 11%, LDA 14%, RPBE 41%), within our mark of 20%, but only 61% of clearly different pairs came in the right order, where we asked for 80%. Its eight values on Cu, Ag, Pt and Pb were all within 20%, and two on TiN(100) within 31%. On Nb(110) it was five times the measured value, whose surface probably held oxygen. Its dipoles were 28% under the measured one on Cu(111), and 76% under on Pt(111). In PBEsol tests, steps' energies on Cu(111), Cu(100), Ru(0001), Mo(110) and Ir(111) stayed within ±1.5% in slabs 16 to 24 Å thick. Al's were up to 17% higher at 18 Å than at 24 Å with a denser k-mesh and wider smearing, and their dipoles were up to 3.5 times as large, or of the other sign. From 24 to 36 Å, four of Al's then stayed within ±3%, though their dipoles still moved by 10 to 28%. One on Ir(110) varied by ±9% from 18 to 30 Å, one on Pb(100) by ±10% from 18 to 24 Å, and one on Pb(111) by ±13% from 18 to 36 Å. On wide terraces of Cu and Ag, a k-mesh 1.7 times as dense each way moved them by 1 to 3%. Relaxing in each method moved those on Cu, Ru, Mo and TiN(100) by at most 0.5%. None of 13 steps found a lower structure when shaken in a cell twice as long.", "step_energy_meV_per_period": {"r²SCAN+rVV10": 1083, "PBEsol": 1031, "RPBE": 907, "LDA": 1023}, "step_energy_meV_per_ang": {"r²SCAN+rVV10": 241.7, "PBEsol": 231.0, "RPBE": 200.5, "LDA": 230.1}, "agreement": "The methods agree on its sign, and their range is 17% of their mean.", "changes_in_PBEsol's_energy_per_period_in_numerical_checks": {"a slab about 13 Å thick in place of 18": "+17 meV (2%)", "a k-mesh about 1.25 times as coarse each way": "+2 meV (0%)", "the two flat slabs of the nearest thicknesses in place of the line through all": "-2 meV (0%)"}, "trial_with_spin": "In r²SCAN+rVV10, on the relaxation's k-mesh and begun with 1 μB on each transition-metal atom, the thinner slab kept no moment over 0.05 μB.", "vicinal_face's_surface_energy_J_per_m2": {"r²SCAN+rVV10": 4.233, "PBEsol": 3.94, "RPBE": 3.41, "LDA": 3.993}, "vicinal_face's_work_function_eV": {"r²SCAN+rVV10": 4.35, "PBEsol": 4.29, "RPBE": 4.07, "LDA": 4.47}, "step_dipole_debye_per_period": {"r²SCAN+rVV10": 0.387, "PBEsol": 0.378, "RPBE": 0.376, "LDA": 0.365}, "change_in_PBEsol's_dipole_on_the_thinner_slab": "+0.040 debye (11%)", "in_PBEsol": {"missing_neighbours_per_period_beyond_the_terraces'": 4.0, "estimate_from_the_terrace's_energy_and_square_roots_of_neighbour_counts_meV_per_period": 1792, "fall_in_the_step's_energy_by_relaxation_meV_per_period": 452, "slab": {"face": "(3 3 -2)", "atoms": {"W": 24}, "thickness_in_the_terrace's_layers": 8.0, "cell_ang": [[4.464, 0.0, 0.0], [0.0, 5.234, 0.0], [0.0, 0.0, 27.5]], "upper_face's_atoms_that_lack_neighbours": ["W at 3.35 0.64 21.24; 7 neighbours; moved by +0.00 -0.07 -0.25; bonds -4.4%; d centre -2.18 eV", "W at 1.12 4.52 20.70; 9 neighbours; moved by +0.00 +0.00 -0.12; bonds -2.3%; d centre -2.47 eV", "W at 3.35 3.07 20.12; 11 neighbours; moved by +0.00 -0.02 -0.03; bonds -1.3%; d centre -2.73 eV", "W at 1.12 1.70 19.56; 13 neighbours; moved by +0.00 +0.03 +0.09; bonds -0.7%; d centre -2.85 eV"]}}, "terrace's_surface_energy_J_per_m2": {"r²SCAN+rVV10": 3.865, "PBEsol": 3.574, "RPBE": 3.1, "LDA": 3.631}, "terrace's_work_function_eV": {"r²SCAN+rVV10": 4.97, "PBEsol": 4.9, "RPBE": 4.66, "LDA": 5.06}, "bulk_lattices_ang": {"r²SCAN+rVV10": {"a": 3.168}, "PBEsol": {"a": 3.156}, "RPBE": {"a": 3.198}, "LDA": {"a": 3.142}}, "run_times": ["r²SCAN+rVV10 fit of a bulk lattice, in VASP (1 atoms): 93 s on 16 vCPUs (AMD EPYC).", "PBEsol fit of a bulk lattice, in VASP (1 atoms): 35 s on 16 vCPUs (AMD EPYC).", "RPBE fit of a bulk lattice, in VASP (1 atoms): 32 s on 16 vCPUs (AMD EPYC).", "LDA fit of a bulk lattice, in VASP (1 atoms): 31 s on 16 vCPUs (AMD EPYC).", "PBEsol relaxation of a slab, in VASP, 11 runs (4 to 24 atoms): 113 to 1,343 s each on 16 vCPUs (AMD EPYC, Intel Xeon).", "r²SCAN+rVV10 single point of a slab, in VASP, 11 runs (4 to 24 atoms): 396 to 3,182 s each on 16 vCPUs (AMD EPYC, Intel Xeon).", "PBEsol single point of a slab, in VASP, 12 runs (4 to 24 atoms): 134 to 1,195 s each on 16 vCPUs (AMD EPYC, Intel Xeon).", "RPBE single point of a slab, in VASP, 10 runs (4 to 24 atoms): 177 to 1,589 s each on 16 vCPUs (AMD EPYC, Intel Xeon).", "LDA single point of a slab, in VASP, 10 runs (4 to 24 atoms): 132 to 1,572 s each on 16 vCPUs (AMD EPYC)."]}